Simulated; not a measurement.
{"formula": "Sr2TeSe", "space_group": "P4/mmm", "property": "orbital make-up of the electronic states", "method": {"name": "r²SCAN+rVV10, with Löwdin's projections of the states", "program": "our DFT code", "known_error": "In our tests on 61 crystals, our DFT code and VASP agreed within 0.05 eV on a centre and 1 point on a share nine times in ten, but another choice of orbitals often changes a share by 10 to 60% of itself, and typically moves a centre by 0.1 eV, or by 0.3 for an early metal's d and 0.7 for a metal's p."}, "notes": ["Our DFT code projects the states on free atoms' orbitals, made orthogonal by Löwdin's method, and our own script averages over energy, so counts and shares are approximate.", "A shell's centre is the mean energy of the middle 80% of its filled states, over all its element's atoms, and its marks are the means around their 10% and 90% points. Its count includes its share of the bonds, so a formally empty shell has one too.", "Energies are from the valence-band top, and states are counted down to −17 eV. A shell may have gaps between its marks, so its centre is a mean and needn't be a level. Weight in a distant band can pull a mark far out, and the centre too.", "The shares of the highest filled and the lowest empty state are means over any states that are degenerate with them. Those within 0.3 eV can differ, since a flatter band nearby can outweigh that state.", "The rest of the states lies in shells that aren't named, such as most elements' outer s, or in no orbital, as between the atoms. Most metals' empty p shells aren't projected on, so their neighbours' counts and shares take in part of that weight.", "The empty d shell of Sr is projected on for the shares, and not for the counts.", "The d shell of Sr is wide enough to take in part of the neighbours' states, so its weight in the filled states can be too high.", "These states are calculated without spin–orbit coupling, which would split Se 4p and Te 5p.", "The remaining notes are on the crystal's structure and ground state.", "The gap in r²SCAN+rVV10 is typically 20 to 30% too narrow, by our tests.", "With spin–orbit coupling a gap in r²SCAN+rVV10 is usually too narrow, so it needn't be nearer the real one than the gap without."], "caution": "The crystal's structure or ground state is in some doubt; see the notes after the results.", "values": {"filled_shells": {"Te 5s": {"electrons_per_atom": 1.8, "centre_eV": -9.77, "lower_mark_eV": -10.0, "upper_mark_eV": -9.6}, "Te 5p": {"electrons_per_atom": 5.5, "centre_eV": -1.35, "lower_mark_eV": -2.3, "upper_mark_eV": -0.6}, "Se 4p": {"electrons_per_atom": 5.5, "centre_eV": -1.17, "lower_mark_eV": -2.1, "upper_mark_eV": -0.6}}, "shares_within_0.3_eV_of_the_valence_band_top_percent": {"Te 5p": 50, "Se 4p": 43, "Sr 4d": 6, "the rest": 1}, "shares_within_0.3_eV_of_the_conduction_band_bottom_percent": {"Sr 4d": 95, "Te 5p": 1, "Se 4p": 1, "the rest": 3}, "shares_of_the_highest_filled_state_percent": {"Te 5p": 60, "Se 4p": 38, "the rest": 1}, "shares_of_the_lowest_empty_state_percent": {"Sr 4d": 97, "the rest": 3}}, "structure": {"cell": {"a": 4.575, "c": 6.471}, "sites": [["Sr", "1a", 0, 0, 0], ["Sr", "1d", 0.5, 0.5, 0.5], ["Te", "1b", 0, 0, 0.5], ["Se", "1c", 0.5, 0.5, 0]], "relaxed_in": "r²SCAN+rVV10", "starting_structure": "a calculated one from the Alexandria database"}, "ground_state": {"method": "r²SCAN+rVV10", "program": "our DFT code", "energy_above_hull_meV_per_atom": 43, "magnetic_order": "none"}, "notes_on_the_results": {"notes": ["The remaining notes are on the crystal's structure and ground state.", "Another structure of this formula, one from Alexandria in space group R-3m, lies 26 meV per atom below the crystal."]}, "run_times": {"this_property": ["Our DFT code, r²SCAN+rVV10 single point with density of states, 2 runs (4 atoms, 144 k-points, 1,296-point k-mesh for the density of states): 17 s each on 4 vCPUs (AMD EPYC).", "Of these, the runs added for the analysis of the shells (methods run: r²SCAN+rVV10) used 68 vCPU-seconds.", "Of these, the runs added for the analysis of the band edges (methods run: r²SCAN+rVV10) used 68 vCPU-seconds.", "A calculation may also rest on runs that weren't added for it."]}}